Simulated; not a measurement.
{"material": "amorphous Si₅₅Y₃₆Ca₉ oxynitride with 53% N", "nominal_atomic_percent": {"Ca": 3.8, "N": 30.61, "O": 27.15, "Si": 23.23, "Y": 15.21}, "how_its_cells_were_made": "The learned potential PET-MAD-S 1.6 cooled 6 melts of about 103 atoms (starting temperature 3900 to 4400 K) at 85 to 96 K/ps, with its pressure corrected to DFT's, to 45% of their starting temperature, and then to 300 K in a few ps. VASP, in r²SCAN+rVV10 without spin, then relaxed each glass's atoms and volume at 0 K. Springs kept the hot anions from pairing. So fast a quench leaves more disorder than a real glass has, and the composition may really crystallise or unmix.", "cell": "Number 1 of 6. One cell's values scatter about the glass's.", "atoms_in_the_cell": {"Ca": 4, "N": 32, "O": 28, "Si": 24, "Y": 16}, "structure": {"method": "A learned potential's quench, last relaxed in r²SCAN+rVV10 by our DFT code.", "cubic_cell_side_angstrom": 11.029, "positions_angstrom": {"Ca": [[10.62, 2.13, 5.67], [4.87, 0.22, 8.08], [7.36, 8.83, 6.38], [4.26, 7.46, 9.88]], "N": [[0.52, 6.46, 7.47], [6.55, 8.1, 2.97], [1.16, 8.28, 5.63], [7.0, 1.64, 8.83], [3.29, 7.09, 7.7], [4.19, 6.87, 1.99], [0.58, 2.78, 1.51], [5.13, 1.7, 6.08], [9.49, 0.45, 9.69], [2.45, 4.77, 1.62], [3.95, 8.08, 5.02], [3.15, 1.76, 7.95], [7.61, 5.53, 3.5], [5.37, 4.35, 2.08], [9.17, 8.38, 0.7], [6.36, 6.42, 9.09], [8.03, 4.74, 7.63], [4.51, 5.24, 10.66], [1.39, 0.02, 9.47], [4.2, 9.54, 2.39], [7.07, 6.06, 0.71], [1.75, 10.43, 7.02], [5.7, 10.34, 4.55], [9.88, 0.43, 2.62], [9.55, 7.97, 6.86], [5.92, 6.65, 6.33], [9.4, 6.36, 9.62], [10.7, 8.51, 9.26], [2.52, 10.42, 4.25], [3.41, 2.17, 2.04], [10.85, 10.8, 5.13], [2.38, 5.7, 5.51]], "O": [[8.12, 10.63, 7.51], [9.9, 3.78, 9.77], [8.42, 9.53, 4.16], [0.32, 1.57, 7.73], [8.19, 3.79, 1.91], [7.54, 1.39, 4.97], [2.1, 3.1, 10.55], [7.25, 4.03, 10.13], [7.09, 10.73, 2.21], [1.71, 10.65, 1.13], [10.16, 5.38, 2.38], [2.41, 4.42, 7.85], [9.49, 3.37, 4.14], [7.22, 10.17, 10.0], [5.59, 8.57, 0.33], [1.46, 2.77, 4.68], [7.51, 1.6, 0.57], [10.7, 8.88, 3.1], [4.29, 3.91, 4.29], [1.85, 7.01, 3.37], [5.42, 4.23, 7.58], [2.51, 8.79, 10.52], [5.16, 9.02, 7.48], [5.68, 1.81, 3.28], [3.92, 10.98, 10.47], [5.24, 2.37, 10.71], [10.44, 6.26, 4.74], [0.53, 7.01, 0.46]], "Si": [[2.16, 5.86, 7.2], [4.58, 7.7, 6.71], [5.19, 8.22, 1.86], [1.82, 0.8, 7.98], [6.97, 4.97, 1.96], [8.99, 4.57, 3.22], [2.37, 7.29, 4.87], [5.92, 1.01, 4.83], [4.04, 5.36, 1.29], [10.83, 7.23, 5.97], [6.44, 5.57, 7.6], [2.23, 3.12, 1.18], [2.4, 10.46, 10.68], [4.04, 9.66, 4.09], [10.17, 7.2, 8.27], [10.3, 7.69, 10.71], [6.19, 5.4, 10.45], [1.35, 10.02, 5.43], [8.75, 4.76, 9.15], [6.8, 2.38, 10.35], [6.88, 9.68, 3.44], [7.94, 0.24, 9.02], [4.58, 3.06, 2.94], [10.0, 10.21, 3.76]], "Y": [[5.06, 0.5, 1.15], [8.16, 1.77, 2.85], [1.97, 8.46, 1.82], [1.13, 4.85, 3.71], [3.81, 3.44, 9.27], [0.11, 1.87, 10.06], [6.96, 2.73, 6.87], [1.78, 8.65, 8.34], [3.25, 3.1, 6.08], [10.31, 10.4, 7.83], [5.37, 6.14, 4.13], [8.9, 10.63, 0.66], [7.41, 7.97, 10.39], [1.24, 1.05, 2.92], [0.14, 4.82, 0.46], [9.0, 7.46, 2.83]]}}, "density": {"method": "The volume that VASP's r²SCAN+rVV10 gave after the learned potential's quench.", "known_error": "It was 4% from the measured density (root mean square) in 45 oxide glasses and dense films.", "g_per_cm3": 3.9}, "thermal_conductivity": {"method": "Calculated by the harmonic theory of Allen and Feldman, in r²SCAN+rVV10 without spin, by our plane-wave PAW DFT code. That relaxed the cell's atoms again at its volume, to 0.003 eV/Å, and found its force constants by perturbation theory, at 500 eV and Γ. They were interpolated to 4×4×4 wavevectors, with the long-ranged forces of the Born charges. A mode's diffusivity sums its couplings to the others by the heat flux, and we gave that sum's delta function a Gaussian's standard deviation of 1.3 meV, which is four spacings of the lower half of the modes. The modes have Bose–Einstein statistics, and the structure is frozen at every temperature. Anharmonicity, the long free paths of sound waves, any electrons' heat and a film's interfaces are left out.", "known_error": "It usually reads low, and it failed its check on films. For about 55 bulk oxide glasses at room temperature, it gave a median 0.8 of the measured value, and 0.65 to 1.1 for eight in ten. About a quarter of those were measured as diffusivities, which we multiplied by our own heat capacities. For 19 oxide and nitride films the median was 0.8 too, but that range was 0.5 to 1.6, and it predicted the changes between one laboratory's films no better than assuming none. In–Zn and In–Ga–Zn oxides read 0.45 to 0.75, and no oxide of Hf or Zr could be checked. Other temperatures are nearly unchecked, and the cold values can be much lower still, as Si₃N₄'s was at 100 K.", "at_300_k_w_per_m_k": 0.775, "along_x_y_and_z_at_300_k_w_per_m_k": [0.759, 0.795, 0.77], "by_temperature_w_per_m_k": {"100 K": 0.383, "150 K": 0.534, "200 K": 0.641, "250 K": 0.718, "300 K": 0.775, "400 K": 0.85, "500 K": 0.895, "600 K": 0.924}}, "dielectric_response": {"method": "Perturbation theory in r²SCAN+rVV10 by our DFT code, on a shifted 2×2×2 mesh, with the ions' part from the harmonic modes at Γ. One soft mode can dominate that part in a cell.", "known_error": "These weren't themselves checked against measurements. In 356 oxide cells both constants were a median 2% above those of a method in VASP, whose static constant erred by about 25% against measured oxides. That one was 1.6 to 1.8 times too high for five of nine films with much La or Zr, and only 0.4 to 0.6 of the four highest measured constants, those of Nb₂O₅, SrTa₂O₆, LaLuO₃ and a bismuth borate.", "electronic_dielectric_constant": 3.99, "static_dielectric_constant": 14.4, "mean_born_charges_e": {"Ca": 2.46, "N": -2.53, "O": -2.18, "Si": 3.04, "Y": 3.69}}, "run_times": ["r²SCAN+rVV10 relaxation, perturbation theory with a field and Allen–Feldman sums in our DFT code (104 atoms): 488 s on 16 vCPUs (AMD EPYC)."]}